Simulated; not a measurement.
{"fragment": "O", "formula": "O", "covered_by": "CO*, 4 in the cell, or 3.9 a nm²", "face": "Ir(111)", "about": "Part of a network of reactions for the thermal atomic layer deposition of Ir on itself. The slab was cut from the crystal at rev-vdW-DF2's lattice (a = 3.859 Å), and is 11.1 Å thick, with its lowest 67% of atoms held. In rev-vdW-DF2's tests of this slab with Cl, CO and an adatom, a finer k-mesh than the energies' moved an energy of adsorption by up to 0.02 eV (1.0%), a wider cell (where the site was the same) by 0.05 eV (2.3%), and more held layers by 0.06 eV (2.9%), where the percentages are of those energies' mean size.", "method": "Plane-wave PAW DFT in our DFT code. rev-vdW-DF2 made the structures and vibrations, from starts that learned potentials proposed, and r²SCAN+rVV10, optB88-vdW and RPBE are single points on those structures. optB88-vdW is close kin to rev-vdW-DF2, so their agreement shows little. RPBE has no dispersion, so it binds large fragments too weakly, to the slab and to each other. A star marks what is adsorbed. Energies are electronic, with no zero-point energy unless they say so. PET-MAD ran with D3 dispersion. The slab is Ir96, with its lowest 64 atoms held, in a cell of 1.03 nm² by 27.5 Å, with a dipole correction. Its k-mesh is 2×2 shifted for structures and 3×3 shifted for energies, which are extrapolated from a Gaussian smearing of 0.2 eV. Each energy had a search for lower electronic states. rev-vdW-DF2's also tested for a magnet, and the other methods have spin only where it found one. In a bond or a structure the slab's atoms are marked (s) and the layer's (l), and z is from the slab's highest atom under the layer alone. Atoms count as bonded within 1.22 times the sum of their covalent radii plus 0.1 Å, and hollows of different stacking aren't told apart. Wavenumbers are with the slab held still, so by the reduced mass the stretch of a bond to one of its atoms is too low, by up to about half where that atom is much the lighter. The layer is held still too, so the stretch of a heavy atom's bond to one of its light atoms can be several times too low. The layer's copies are spectators, and whatever the equation names is added to them. Every structure has that same count, which stay whole on the slab but are arranged anew, and its energy is taken against the layer alone, as its own search arranged it, which needn't be the lowest way. What is added can squeeze the spectators into the rest of a small cell, which can cost more than on a wide face at this coverage. Only a metal atom that is added, bare or in a complex, may bond to spectators, and not if one of its ligands is their like. Any other bond to one counts as another species, and so as another step. Whether such a layer would form, or last at a process's temperature, isn't tested here.", "the_layer_alone_in_rev-vdW-DF2": {"copies_by_their_bonds": {"C to 1 Ir": 4}}, "known_errors": ["Against 9 binding energies of H, O and small molecules on Ru, Rh and Ir, derived from measurements, the mean absolute error was 0.33 eV (29% of the mean size) in rev-vdW-DF2, 0.49 (43%) in r²SCAN+rVV10, 0.33 (29%) in optB88-vdW and 0.29 (25%) in RPBE. In rev-vdW-DF2, all of them were too strong. RPBE's error is mostly that of NH₃ and two alkanes, which it binds too weakly or not at all. In rev-vdW-DF2, 7 differences between them of over 0.2 eV (0.61 on average) were 25% off, and 100% had the right sign. So rev-vdW-DF2 missed our pass mark (0.2 eV and 25%, with differences under 50% off and 85% right in sign). Trends between faces are barely tested. No measured case had a halogen, a precursor or a large ligand, or was on Mo or a compound.", "That check is of clean faces. Among spectators only two values were checked, water's binding among O on Ru and CO's barrier to burning among O on Rh (with 0.44 of a layer, against the measured 0.5), and the mean absolute error was 0.18 eV (20% of the mean size) in rev-vdW-DF2, 0.33 (37%) in r²SCAN+rVV10, 0.18 (21%) in optB88-vdW and 0.27 (30%) in RPBE. These are too few for a pass.", "A lower arrangement may exist. A fragment that is no step's reactant has seldom had such a start.", "Of 161 random states and tops on covered faces, a search twice as long from another seed found one lower by over 0.1 eV for 29 (18%), by 1.12 eV at most, and only a higher one for 25. It found one for 1 of the 2 that had none.", "In 14 random cases with no spin in the narrower cells, VASP's r²SCAN+rVV10 gave the saddles' heights over their two ends within 0.008 eV of this program's on average (1.0% of their mean size), and 0.04 eV at worst."], "search": "The learned potential PET-MAD relaxed 72 starts, and then 32 changes to the lowest. Another learned potential relaxed the lowest again. DFT relaxed 3 of the proposed structures.", "reaction": "H2O(g) → O* + H2(g)", "its_energy_eV": {"covered": {"rev-vdW-DF2": 0.45, "r²SCAN+rVV10": 0.42, "optB88-vdW": 0.41, "RPBE": 0.92, "range": "0.51 eV, 93% of their mean size (0.04 eV without RPBE)", "signs": "agree"}, "clean": {"rev-vdW-DF2": 0.44, "r²SCAN+rVV10": 0.42, "optB88-vdW": 0.4, "RPBE": 0.85}}, "rise_from_the_clean_face_eV": {"rev-vdW-DF2": 0.01, "r²SCAN+rVV10": -0.01, "optB88-vdW": 0.01, "RPBE": 0.07, "range": "0.08 eV, of values near zero (0.02 eV without RPBE)", "signs": "too near zero to tell"}, "in_rev-vdW-DF2": {"bonded": "O to 3 Ir", "bonded_on_the_clean_face": "O to 3 Ir", "bonds_to_the_slab_Å": {"O1–Ir(s)": [2.06, 2.06, 2.06]}, "bader_charge_e": -0.78, "work_function_eV": {"the_layer_alone": 5.99, "with_it": 6.04}, "wavenumbers_cm-1": "347 349 488", "to_the_nearest_spectators_Å": ["O1–C(l) 3.26", "O1–C(l) 3.26", "O1–C(l) 3.27"], "structure_Å": "O1 0.00 0.00 1.10; Ir(s) 0.01 -1.60 -0.19; Ir(s) -1.39 0.80 -0.18; Ir(s) 1.39 0.79 -0.19; C(l) -2.75 -1.60 1.84; C(l) 0.01 3.18 1.84; C(l) 2.76 -1.59 1.84"}, "run_times": ["a search for a fragment's layers with the learned potential PET-MAD (136 atoms): 3,047 s on 16 vCPUs (AMD EPYC).", "anneals by molecular dynamics, and relaxations with a learned potential, and not DFT (104 atoms): 102 s on one shared H100.", "relaxations with a learned potential, and not DFT, 2 runs (104 to 105 atoms): 1 s each on one shared H100.", "rev-vdW-DF2 relaxation of a slab in our DFT code, 8 runs (104 to 105 atoms): 62 to 241 s each on 16 vCPUs (AMD EPYC, Intel Xeon).", "rev-vdW-DF2 single point on a slab in our DFT code, with a search for lower electronic states, 3 runs (104 to 105 atoms): 61 to 558 s each on 16 vCPUs (AMD EPYC, Intel Xeon).", "a search for a fragment's poses with the learned potential PET-MAD (97 atoms): 48 s on 16 vCPUs (AMD EPYC).", "a search for a fragment's poses among spectators with the learned potential PET-MAD (105 atoms): 210 s on 16 vCPUs (Intel Xeon).", "r²SCAN+rVV10 single point on a slab in our DFT code, with a search for lower electronic states, 2 runs (104 to 105 atoms): 226 to 833 s each on 16 vCPUs (AMD EPYC, Intel Xeon).", "optB88-vdW single point on a slab in our DFT code, with a search for lower electronic states, 2 runs (104 to 105 atoms): 69 to 101 s each on 16 vCPUs (AMD EPYC).", "RPBE single point on a slab in our DFT code, with a search for lower electronic states, 2 runs (104 to 105 atoms): 55 to 110 s each on 16 vCPUs (AMD EPYC, Intel Xeon).", "rev-vdW-DF2 force constants of an adsorbate by finite differences in our DFT code (105 atoms): 309 s on 16 vCPUs (AMD EPYC)."]}